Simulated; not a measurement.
{"material": "amorphous Zr₆₉Al₁₉Ti₁₂ oxide", "family": "amorphous high-κ oxides", "design": {"base": "Zr", "second": "Ti", "second_percent": 12, "third": "Al", "third_percent": 19, "fourth": null, "fourth_percent": 0, "nitrogen": 0}, "nominal_atomic_percent": {"Al": 6.54, "O": 65.58, "Ti": 4.13, "Zr": 23.75}, "method": "One cell of this glass, which learned potentials quenched from the melt and DFT then relaxed. One cell's values scatter about the glass's. Springs kept the hot anions from pairing. So fast a quench leaves more disorder than a real glass has, and the composition may really crystallise or unmix. VASP then calculated the cells in r²SCAN+rVV10 at one k-point, without spin. A cell counts as relaxed if no force is over 0.15 eV/Å. A learned potential proposes how the ions follow a strain or a field, and directions in which it slides are pinned. That can leave one cell's modulus a fifth too high. The moduli are Voigt's averages, an upper bound. Neighbours are counted within 1.32 times the cation's usual distance to its three nearest anions, and their means are over the cations. The mean bond length averages each kind of bond's median. The formation energy is from the elements' crystals and molecules, whose runs had their own cutoff and k-meshes, with no correction. The electrons' responses are plain r²SCAN's. The spectrum is of independent electrons on a finer mesh, with the empty bands raised by HSE06's shift. Tauc's line is fitted where α is 30,000 to 200,000 per cm, and no gap is given where it ends well below the cells' lowest transitions. The index is at 633 nm, from ε∞ in a finite field, with that spectrum's dispersion.", "check_against_measurements": {"summary": "Against measurements on dense films and bulk glasses of oxides and oxynitrides, this method's mean error, and its root-mean-square error in a change, were: density 1% low and 5% (45 cases); Young's modulus 18% low and 21% (29 cases); index 1% high and 3% (34 cases); dielectric constant κ 3% low and 37% (76 cases); Tauc gap 13% low and 23% (31 cases, and 1 with no value). Over amorphous materials of all sorts, they were 1% high and 2% for 50 bond lengths, and 1% high and 13% for 53 coordination numbers. No formation energy or thermal conductivity was compared.", "properties": {"density": {"bar": "met", "least_change_taken_as_resolved": "12%"}, "Young's modulus": {"bar": "missed, with an error in a change of 21% (23% among films), against a bar of 11% and 64% for predicting no change", "least_change_taken_as_resolved": "26%"}, "refractive index": {"bar": "missed, with an error in a change of 4.1% among films, against a bar of 3.5% and 19% for predicting no change", "least_change_taken_as_resolved": "7%"}, "dielectric constant κ": {"bar": "missed, with an error in a change of 37% (45% among films), against a bar of 15% and 90% for predicting no change", "least_change_taken_as_resolved": "57%"}, "Tauc gap": {"bar": "missed, with an error in a change of 23%, against a bar of 9% and 39% for predicting no change", "least_change_taken_as_resolved": "26%"}, "mean bond length": {"bar": "missed, with an error in a change of 2.7% among films, against a bar of 2% and 22% for predicting no change", "least_change_taken_as_resolved": "4%"}, "mean coordination number": {"bar": "missed, with an error in a change of 13% (15% among films), against a bar of 10% and 69% for predicting no change", "least_change_taken_as_resolved": "17%"}}}, "known_limit": "In the comparison with measurements, five of nine films with much La or Zr had a calculated κ of 1.6 to 1.8 times the measured one, though two of LaLuO₃ had a third too little. So a rise in κ that comes from adding either may not be real.", "atoms_in_the_cell": {"Al": 6, "O": 65, "Ti": 4, "Zr": 24}, "density_g_per_cm3": 5.177, "youngs_modulus_gpa": 167.837, "mean_coordination": 6.235, "mean_bond_length_angstrom": 2.081, "formation_energy_ev_per_atom": -3.563, "static_dielectric_constant": 20.532, "refractive_index": 2.176, "tauc_gap_ev": 4.618, "bulk_modulus_gpa": 133.651, "shear_modulus_gpa": 65.017, "electronic_dielectric_constant": 4.57, "hse06_gap_between_levels_at_gamma_ev": 4.684, "failures": [], "structure_from_the_learned_potential": {"cubic_cell_side_angstrom": 10.489, "positions_angstrom": {"Al": [[4.501, 3.611, 8.198], [8.51, 6.051, 0.972], [3.498, 5.066, 3.584], [1.831, 1.584, 7.385], [1.006, 6.029, 5.434], [6.725, 1.221, 7.07]], "O": [[7.232, 0.779, 8.674], [2.542, 6.302, 4.526], [7.943, 2.119, 6.092], [2.125, 4.25, 2.747], [9.913, 1.288, 10.289], [1.983, 5.848, 7.024], [1.517, 9.181, 4.048], [4.993, 8.049, 0.791], [7.083, 7.801, 4.353], [9.177, 7.553, 1.786], [6.803, 1.142, 0.992], [1.912, 8.076, 9.509], [5.69, 2.831, 4.57], [7.106, 5.167, 7.575], [2.881, 8.566, 6.407], [4.49, 0.541, 4.272], [2.022, 0.355, 0.161], [2.103, 1.179, 2.856], [5.671, 2.769, 7.081], [1.859, 2.784, 0.471], [2.105, 10.401, 7.943], [6.925, 8.932, 1.959], [2.635, 8.465, 1.756], [5.004, 5.614, 10.061], [5.082, 0.24, 6.745], [0.395, 2.43, 7.573], [0.189, 9.421, 1.117], [6.216, 8.814, 8.857], [2.071, 1.25, 5.629], [4.049, 7.396, 8.692], [9.918, 8.054, 9.099], [4.706, 5.14, 7.282], [7.995, 7.57, 7.135], [9.978, 2.2, 4.716], [6.91, 0.192, 3.925], [4.561, 8.466, 3.829], [10.124, 10.097, 7.618], [4.53, 0.373, 1.692], [8.203, 4.795, 4.97], [4.778, 3.09, 9.823], [8.188, 9.682, 10.33], [7.756, 2.741, 2.981], [3.229, 2.561, 7.615], [5.326, 7.92, 6.61], [0.437, 4.354, 5.146], [4.422, 0.155, 9.59], [3.254, 3.582, 4.798], [7.363, 3.872, 0.055], [4.82, 3.106, 1.813], [7.501, 10.137, 6.362], [10.381, 6.753, 4.139], [9.414, 4.974, 2.129], [7.604, 6.448, 9.838], [0.054, 2.873, 2.395], [9.782, 5.24, 7.595], [5.055, 5.624, 4.638], [4.217, 5.871, 2.089], [2.038, 5.394, 9.853], [6.87, 5.734, 1.796], [8.555, 3.149, 8.463], [0.312, 7.503, 6.474], [9.311, 0.268, 2.659], [9.584, 9.297, 5.025], [1.459, 6.385, 1.512], [9.867, 5.383, 10.199]], "Ti": [[5.71, 4.443, 0.761], [8.69, 9.34, 1.554], [9.065, 3.779, 3.449], [8.435, 4.917, 8.894]], "Zr": [[4.129, 1.98, 5.694], [0.728, 7.855, 2.556], [5.983, 9.789, 0.221], [0.721, 6.423, 8.649], [8.322, 9.207, 8.215], [3.247, 6.922, 0.306], [6.026, 6.737, 8.516], [4.06, 9.323, 8.033], [1.015, 9.353, 6.103], [0.913, 4.48, 1.065], [0.725, 9.67, 9.491], [9.591, 3.372, 6.565], [8.673, 0.6, 4.704], [8.059, 1.923, 10.063], [5.818, 9.382, 5.174], [3.7, 6.619, 6.211], [3.19, 9.855, 3.049], [3.609, 1.737, 0.359], [8.802, 7.409, 5.297], [1.464, 2.796, 4.072], [5.771, 7.251, 2.608], [6.316, 4.402, 5.719], [5.902, 1.65, 2.841], [0.555, 1.082, 1.455]]}}, "structure_relaxed_by_dft": {"cubic_cell_side_angstrom": 10.474, "positions_angstrom": {"Al": [[4.483, 3.633, 8.194], [8.492, 6.05, 0.96], [3.501, 5.037, 3.558], [1.827, 1.587, 7.384], [1.024, 6.028, 5.409], [6.715, 1.235, 7.087]], "O": [[7.225, 0.781, 8.69], [2.545, 6.302, 4.475], [7.913, 2.145, 6.089], [2.117, 4.233, 2.732], [9.893, 1.247, 10.271], [2.01, 5.867, 6.987], [1.503, 9.176, 4.039], [5.001, 8.014, 0.792], [7.067, 7.77, 4.355], [9.17, 7.532, 1.783], [6.807, 1.133, 1.004], [1.905, 8.066, 9.502], [5.682, 2.81, 4.584], [7.098, 5.15, 7.565], [2.879, 8.577, 6.384], [4.483, 0.517, 4.285], [2.024, 0.328, 0.18], [2.118, 1.192, 2.841], [5.66, 2.776, 7.096], [1.847, 2.762, 0.455], [2.101, 10.398, 7.948], [6.916, 8.912, 1.991], [2.656, 8.434, 1.765], [5.003, 5.609, 10.017], [5.085, 0.259, 6.749], [0.389, 2.427, 7.576], [0.192, 9.398, 1.136], [6.196, 8.811, 8.84], [2.061, 1.249, 5.626], [4.036, 7.392, 8.664], [9.898, 8.051, 9.074], [4.707, 5.142, 7.241], [7.961, 7.554, 7.129], [9.957, 2.212, 4.713], [6.918, 0.186, 3.916], [4.544, 8.429, 3.854], [10.107, 10.085, 7.591], [4.541, 0.345, 1.701], [8.192, 4.85, 4.97], [4.752, 3.099, 9.822], [8.162, 9.63, 10.335], [7.728, 2.774, 2.985], [3.22, 2.574, 7.599], [5.327, 7.921, 6.598], [0.446, 4.357, 5.157], [4.421, 0.166, 9.586], [3.257, 3.581, 4.778], [7.343, 3.886, 0.069], [4.809, 3.092, 1.829], [7.492, 10.144, 6.37], [10.375, 6.728, 4.121], [9.412, 4.965, 2.098], [7.596, 6.457, 9.823], [0.045, 2.866, 2.398], [9.762, 5.252, 7.575], [5.064, 5.617, 4.588], [4.24, 5.808, 2.053], [2.042, 5.375, 9.811], [6.869, 5.734, 1.79], [8.544, 3.153, 8.459], [0.306, 7.48, 6.459], [9.307, 0.284, 2.662], [9.543, 9.254, 5.008], [1.464, 6.373, 1.481], [9.85, 5.389, 10.173]], "Ti": [[5.664, 4.456, 0.773], [8.671, 9.321, 1.576], [9.054, 3.796, 3.43], [8.418, 4.923, 8.888]], "Zr": [[4.125, 1.974, 5.693], [0.739, 7.829, 2.549], [5.971, 9.762, 0.241], [0.727, 6.428, 8.612], [8.298, 9.19, 8.213], [3.248, 6.914, 0.281], [6.02, 6.74, 8.479], [4.056, 9.324, 8.028], [0.997, 9.342, 6.085], [0.918, 4.469, 1.041], [0.718, 9.667, 9.485], [9.578, 3.374, 6.564], [8.675, 0.589, 4.713], [8.047, 1.943, 10.064], [5.818, 9.38, 5.171], [3.713, 6.637, 6.157], [3.189, 9.83, 3.053], [3.6, 1.72, 0.368], [8.77, 7.315, 5.296], [1.46, 2.792, 4.072], [5.766, 7.226, 2.634], [6.312, 4.392, 5.714], [5.899, 1.645, 2.845], [0.547, 1.07, 1.465]]}}, "run_times": ["melt and quench on the learned potential PET-MAD-S 1.6 (with VASP's single points, to correct its pressure), 6 runs (96 to 104 atoms): 4,837 to 7,237 s each on 4 vCPUs (AMD EPYC, Intel Xeon).", "r²SCAN+rVV10 relaxation in VASP, 6 runs (96 to 104 atoms): 248 to 662 s each on 16 vCPUs (AMD EPYC, Intel Xeon).", "r²SCAN response to a field in VASP, 4 runs (96 to 104 atoms): 1,188 to 2,237 s each on 16 vCPUs (AMD EPYC, Intel Xeon).", "r²SCAN+rVV10 force constants in VASP, 4 runs (96 to 104 atoms): 569 to 934 s each on 16 vCPUs (AMD EPYC, Intel Xeon).", "r²SCAN+rVV10 elastic constants in VASP, 6 runs (96 to 104 atoms): 644 to 1,205 s each on 16 vCPUs (AMD EPYC, Intel Xeon).", "HSE06 levels in VASP, 4 runs (96 to 104 atoms): 251 to 308 s each on 16 vCPUs (AMD EPYC).", "r²SCAN optical spectrum in VASP, 4 runs (96 to 104 atoms): 689 to 1,149 s each on 16 vCPUs (AMD EPYC, Intel Xeon)."]}